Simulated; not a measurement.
{"formula": "La2GeI2", "space_group": "R-3m", "property": "point defect", "of": {"defect": "As on Ge's site"}, "method": {"name": "r²SCAN+rVV10 supercell at one k-point, searched from several starting structures in PBEsol, corrected for its size, and set against HSE06's band edges", "program": "VASP 6.6.1, with our DFT code for the band edges and the permittivity, and pydefect 0.10.1 for the correction"}, "notes": ["Charges from +1 to −1 were calculated, in a supercell of 50 atoms whose images lie 11.8 Å apart. There, at one mean-value k-point, away from Γ, VASP relaxed nine defect structures with PBEsol, and then, with r²SCAN+rVV10, the best at each charge that the defect held. A relaxation stops, often at its first step in the second functional, once it is predicted to gain under 4 meV more in the first or 8 meV in the second, and that gain is counted. One that runs out of steps may have up to 50 meV left. The size correction (after Kumagai and Oba) uses a static permittivity of 7 to 35 by axis.", "I₂ is taken as no richer than at 1000 K and 1 bar, and all else is at 0 K.", "Only the nearest neighbours are listed, so longer bonds may be left out."], "caution": "Some of these results are doubtful; see the notes after them.", "values": {"host_band_gap_eV": 0.7, "stable_charges": [1, 0], "transition_levels": [{"charges": "+1/0", "above_valence_band_eV": 0.69, "below_conduction_band_eV": 0.02, "kind": "shallow donor"}], "formation_energy_with_fermi_level_at_valence_band_top_eV": {"+1": -0.88, "0": -0.19}, "formation_energy_with_fermi_level_in_mid_gap_eV": -0.52, "growth_for_these_energies": {"favours_the_defect": "most", "chemical_potentials_from_elements_at_0_K_eV": {"As": -1.97, "Ge": -0.37}, "in_equilibrium_with": ["solid La₂AsI₂ from the Materials Project"]}}, "structure": {"cell": {"a": 4.47, "c": 32.493}, "sites": [["La", "6c", 0, 0, 0.3851], ["Ge", "3a", 0, 0, 0], ["I", "6c", 0, 0, 0.2183]], "relaxed_in": "r²SCAN+rVV10", "starting_structure": "a measured one from the Crystallography Open Database"}, "ground_state": {"method": "r²SCAN+rVV10", "program": "our DFT code", "energy_above_hull_meV_per_atom": 0, "magnetic_order": "none"}, "notes_on_the_results": {"notes": ["Its formation energy is below zero at every Fermi level, so either the crystal takes up this defect in bulk, or a competing phase that would limit it isn't listed.", "Aligned by the mean electrostatic potential, HSE06's valence-band top lies 0.10 eV below r²SCAN+rVV10's, and its conduction-band bottom 0.02 eV above r²SCAN+rVV10's, whose gap is 0.58 eV with the supercell's settings. These values leave out spin–orbit coupling, which narrows the ground state's gap by 0.08 eV. Unless it is said below, a deep level stays put while those edges move, so its depth changes by that edge's shift.", "The level (+1/0) is shallow: no deeper state of its electron was found by a search that began in PBEsol, and a hydrogen-like model with a calculated band mass of 0.48 free-electron masses binds it by roughly 0.016 eV.", "At a charge of +1, it has 6 La at 3.10 Å, where Ge had 6 La at 3.08 Å.", "Much of the conduction-band bottom lies on La, whose 4f levels r²SCAN+rVV10 misplaces, so the defect's levels are less sure than usual. At a charge of −1 the extra electrons spread widely from each of the search's usual starting structures that settled in PBEsol, whose conduction band lies too low. So three distorted starting structures were relaxed again at a k-point where that band lies 0.24 eV higher. None gave a settled structure with those electrons localised in the gap. A DX centre isn't ruled out.", "The remaining notes are on the crystal's structure and ground state.", "At its size, the gap in r²SCAN+rVV10 is typically 20 to 40% too narrow, by our tests, and can be under half the real one."], "on_the_method": {"known_error": "Twenty donors' levels were 0.15 eV from measured ones on average, but the seven deeper than 0.1 eV were 0.4 off and the worst 1.4; formation energies were 0.5 eV off for Schottky and Frenkel pairs, nearly all in halides, and a like calculation of neutral oxygen vacancies was 0.8 eV off."}}, "run_times": {"this_property": ["Our DFT code, r²SCAN single point, 2 runs (5 atoms): 6 s (50 k-points) and 8 s (338 k-points) on 4 vCPUs (AMD EPYC).", "Our DFT code, r²SCAN single point with band energies, 2 runs (5 atoms, 121 k-points): 9 s (bands at 95 k-points) and 9 s (bands at 34 k-points) on 4 vCPUs (AMD EPYC).", "Our DFT code, HSE06 single point with band energies (5 atoms, 100 k-points, bands at 3 k-points): 80 s on 16 vCPUs (Intel Xeon).", "Our DFT code, r²SCAN single point with band energies (5 atoms, 98 k-points, bands at 4 k-points): 9 s on 4 vCPUs (Intel Xeon).", "Our DFT code, r²SCAN DFPT Γ-point phonons, permittivity and Born charges with their ground state (5 atoms, 338 k-points, further k-points of its own for the field's response): 88 s on 16 vCPUs (Intel Xeon).", "pydefect, finite-size charge corrections, 8 runs: 2 to 3 s each on 4 vCPUs (AMD EPYC), summing to 23 s.", "Its runs, timed or not, include those on the perfect crystal, and any on an element, but not those behind its hull of competing phases."]}}